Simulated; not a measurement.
{"formula": "ZnIn2O4", "space_group": "Pnma", "property": "effective masses", "method": {"name": "r²SCAN without spin–orbit coupling or phonons, as the bare bands' conductivity masses, averaged over each edge's carriers at 300 K", "program": "The DFT code and BoltzTraP2 26.3.1"}, "notes": ["A carrier's mass is the harmonic mean over directions.", "The distance to the next band is the least at one k-point, among the states within 0.1 eV of the edge.", "Coordinates of k are in the reciprocal axes of the conventional cell.", "The remaining notes are on the crystal's structure and ground state.", "The gap of an oxide of Zn, Cd, In or tetravalent Sn in r²SCAN is often half the real one."], "caution": "Some of these results are doubtful; see the notes after them.", "structure": {"cell": {"a": 10.41, "b": 3.284, "c": 10.536}, "sites": [["Zn", "4c", 0.1307, 0.25, 0.0833], ["In", "4c", 0.1115, 0.25, 0.4178], ["In", "4c", 0.139, 0.25, 0.7852], ["O", "4c", 0.0244, 0.25, 0.6132], ["O", "4c", 0.2261, 0.25, 0.2425], ["O", "4c", 0.261, 0.25, 0.9615], ["O", "4c", 0.4591, 0.25, 0.3746]], "relaxed_in": "r²SCAN", "starting_structure": "a calculated one from the Alexandria database"}, "values": {"electron_mass_mₑ": 0.24, "electron_masses_by_direction_mₑ": {"along a": 0.22, "along c": 0.25, "along b": 0.25}, "electron_density_of_states_mass_mₑ": 0.23, "effective_density_of_conduction_states_at_300_K_per_cm3": 2.9e+18, "conduction_bottom_at": "Γ", "distance_to_the_next_conduction_band_eV": 2.25, "hole_mass_mₑ": 1.9, "hole_masses_by_direction_mₑ": {"along c": 1.2, "along a": 1.7, "along b": 6.6}, "hole_density_of_states_mass_mₑ": 3.1, "effective_density_of_valence_states_at_300_K_per_cm3": 1.4e+20, "valence_top_at": "near k = (0, 0.12, 0)", "distance_to_the_next_valence_band_eV": 0.2}, "ground_state": {"method": "r²SCAN", "program": "dft", "energy_above_hull_meV_per_atom": 73, "magnetic_order": "none"}, "notes_on_the_results": {"notes": ["The gap of these bands, 1.23 eV, is well under HSE06's with spin–orbit coupling, 2.29, so a light band's mass is probably too light.", "The remaining notes are on the crystal's structure and ground state.", "Another structure of this formula, one from the Materials Project in space group Fd-3m, lies 40 meV per atom below the crystal."], "on_the_method": {"known_error": "These bands' gap is far from HSE06's, which our tests don't cover, and a light band's mass can then be off by a factor of two or more."}}, "run_times": {"this_property": ["r²SCAN single point with band energies, 6 runs (28 atoms, 32 k-points): from 11 s (bands at 36 k-points) to 48 s (bands at 249 k-points) on 16 vCPUs (AMD EPYC), summing to 3.2 min.", "r²SCAN single point with band energies (28 atoms, 32 k-points, bands at 1 k-point): 16 s on 4 vCPUs (AMD EPYC).", "BoltzTraP2, band interpolation and Boltzmann transport (28 atoms, 5 bands, 599 irreducible k-points): 17 s on 4 vCPUs (AMD EPYC).", "Together these used 53 vCPU-minutes."]}}